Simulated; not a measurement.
{"film": "amorphous Ga–Zn oxide (Ga:Zn = 1:5)", "defect": "an oxygen vacancy", "method": "Plane-wave PAW DFT in VASP 6.6.1, with the potentials In_d, Ga_d_GW, Zn, O and H, at 450 eV, in a periodic amorphous cell of about 72 metal atoms, made self-consistent at the one k-point (¼, ¼, ¼). Each run begins with a rough one in PBEsol, which in a charged cell gives a BRMIX warning, as it starts from neutral atoms. Every run is a single point at a structure that r²SCAN relaxed in our DFT code, in a cell that a learned potential had quenched. A defect's structure is a minimum from a search about one site. It needn't be the lowest there, nor its charge the stable one. The cell has one defect for about 100 O, and a uniform background cancels any charge. Its O are matched to the perfect film's by the least movement, which also names any vacant site, and a distance from the defect is from the nearest of that site and its H. The O K edge is the absorption of X-rays by one O's 1s electron, in the dipole approximation, as the mean of three polarisations. The cell is made self-consistent, without spin, with a whole 1s electron or half of one taken from that O and from the cell, in the meta-GGA r²SCAN or LAK. With that density held, the empty levels are found at four special k-points. A line's energy is its level, plus the cost in total energy of the whole hole in the same functional, plus one constant for each method, which puts crystalline ZnO's highest peak at 537.6 eV, the median of seven published spectra, which span 1.1 eV. Lines are Gaussians, 1 eV wide at half height, and there are no vibrations or excitations of a second electron. Everything is for 528 to 548 eV. The edge is where the cross-section first reaches 0.25 Mb, the mean energy is weighted by it, and a peak is a maximum that stands out by 3% of the highest. An initial-state shift is the depth of r²SCAN's 1s level with no hole, less the mean in the perfect cell. For that, the levels of the half of the atoms that lie furthest from the defect are aligned with the perfect cell's. The O is the hydroxyl's, or at a vacancy the one within 4 Å whose level the vacancy changes most, up or down. It's compared with the O at the same site of the perfect film. A film's spectrum would be the mean over all its O. The initial-state shifts aren't corrected for the charged defect's periodic images or background. In, Ga and Zn count as bonded to O within 2.65, 2.35 and 2.5 Å, and to H within 2.45, 2.2 and 2.25, and H to O within 1.3.", "film's_making": "The film is modelled by 7 cubic, periodic and stoichiometric cells of 150 atoms, with no surface and no hydrogen of their own. A learned potential cooled each from a melt, at 30 K/ps from 1,900 to 700 K, at no pressure. Most compositions were cooled more slowly, but those like this one then tend to crystallise. 1 more of this film's cells was dropped for beginning to crystallise. r²SCAN relaxed the cells to zero pressure, though a cube keeps a shear stress of about 1 GPa, and aged them: it put a vacancy (neutral, and +2) or a proton at each O, or a hydride beside each metal atom, relaxed, undid that and relaxed again, and kept any form that was over 0.04 eV lower with no O–O or metal–metal bond. A wider search can still find lower ones. A sputtered or ALD film isn't made so, and its structure may differ.", "known_errors": "At three sites in r²SCAN with a whole hole, a 3×3×3 mesh in place of the four k-points changed the cross-section by 1% on average, and moved the edge and peaks by at most 0.1 eV, though a faint peak can come or go. No larger cell was tried, and no second code has repeated a spectrum.", "lab_check": "Six measured peaks of crystalline β-Ga₂O₃, In₂O₃ and Mg(OH)₂ were compared with our nearest ones. On the scale that we had fixed beforehand, from the highest peaks of ZnO and MgO, r²SCAN's with a whole hole were 1.0 eV off on average, or 30% of the peaks' spacing, which misses our bar of 15%. That matched different peaks of MgO, so after seeing the spectra we set the scale here on ZnO alone. On it the miss is 0.5 eV (15%) with a whole hole in either functional, which is no fresh test. Half a hole does as well on the oxides, but gives no separate first peak in the hydroxide. The heights weren't checked, and we found no measured spectrum of a film like these or of a defect.", "series": "O K edges: oxygen vacancies in amorphous Ga–Zn oxide (Ga:Zn = 1:5)", "cell": {"name": "cell 5, site 81", "atoms_with_no_defect": "Ga12 Zn60 O78", "side_Å": 12.34, "film's_density_g/cm³": 5.27}, "charge": "+2", "metals_about_the_vacant_site_in_the_perfect_film": "GaZn2", "atoms_within_4_Å_of_the_defect_or_described_below,_by_their_numbers_in_this_cell,_xyz_in_Å": "the vacant site: 0.00 0.00 0.00; Zn 48: -1.05 -0.48 -1.86; Zn 30: 1.28 -1.83 0.48; O 100: -2.37 -1.02 -0.63; O 144: 2.26 1.48 0.17; Ga 3: 0.97 2.27 1.16; O 87: 0.27 1.32 2.53; O 103: 2.04 -0.88 1.89; O 148: -0.32 -2.95 0.37; O 143: -0.37 2.99 0.11; Ga 10: -2.01 -2.31 0.67; O 131: -0.03 -1.93 -2.49; O 138: -0.80 1.17 -2.84; Zn 59: -3.05 0.19 1.29; O 133: -2.24 -1.31 2.16; Zn 29: -1.00 2.81 -1.78; O 140: 2.35 -2.50 -0.89; Zn 66: 3.46 0.21 1.01; O 145: -2.58 1.86 2.07; Zn 34: 1.68 0.38 3.42; Zn 35: 1.88 -2.00 -2.84; Zn 45: -0.16 -3.62 -1.64", "about_this_form": ["The film doesn't go back once this defect is undone, so its changes include a lasting rearrangement."], "O": "atom 100", "is": "the most changed O within 4 Å", "neighbours_(and_how_many_O_each_metal_has)": "Ga at 1.87 Å (4 O), Zn at 1.89 Å (3 O), Zn at 1.99 Å (4 O), Zn at 2.37 Å (4 O)", "from_the_defect_Å": 2.66, "in_the_perfect_film": "Ga at 1.85 Å (4 O), Zn at 1.91 Å (4 O), Zn at 1.98 Å (4 O), Zn at 2.40 Å (4 O)", "moved_from_there_Å": 0.24, "initial-state_shift_in_r²SCAN_eV": 0.56, "of_which_the_change_from_the_perfect_film_eV": 0.56, "absorption_in_the_perfect_film": {"cross-section_in_Mb_at_every_0.5_eV_from_528_eV": {"r²SCAN, whole hole": "0.00 0.00 0.00 0.00 0.00 0.00 0.01 0.05 0.14 0.28 0.50 0.86 1.18 1.19 0.99 0.85 0.79 0.72 0.69 0.72 0.77 0.71 0.66 0.64 0.57 0.50 0.49 0.53 0.55 0.53 0.48 0.42 0.40 0.38 0.36 0.37 0.41 0.42 0.38 0.36 0.38", "r²SCAN, half a hole": "0.00 0.00 0.00 0.00 0.00 0.01 0.04 0.10 0.17 0.27 0.44 0.73 1.05 1.12 1.00 0.94 0.88 0.86 0.89 0.92 0.92 0.88 0.84 0.75 0.66 0.64 0.66 0.69 0.70 0.66 0.58 0.54 0.52 0.46 0.45 0.47 0.49 0.45 0.42 0.44 0.47", "LAK, whole hole": "0.00 0.00 0.00 0.00 0.00 0.00 0.02 0.07 0.17 0.32 0.56 0.91 1.15 1.11 0.92 0.81 0.75 0.68 0.66 0.69 0.73 0.67 0.62 0.61 0.56 0.49 0.48 0.51 0.52 0.50 0.45 0.41 0.39 0.38 0.37 0.38 0.40 0.40 0.37 0.35 0.38"}, "peaks_in_eV_(and_Mb)": {"r²SCAN, whole hole": "534.2 (1.23), 538.0 (0.77), 541.9 (0.55), 546.3 (0.42)", "r²SCAN, half a hole": "534.3 (1.13), 537.7 (0.93), 541.8 (0.70), 545.9 (0.49)", "LAK, whole hole": "534.1 (1.16), 538.0 (0.73), 541.9 (0.52), 546.3 (0.41)"}, "edge_eV": {"r²SCAN, whole hole": 532.41, "r²SCAN, half a hole": 532.42, "LAK, whole hole": 532.29}, "mean_energy_eV": {"r²SCAN, whole hole": 538.83, "r²SCAN, half a hole": 539.17, "LAK, whole hole": 538.79}}, "absorption_with_the_defect": {"cross-section_in_Mb_at_every_0.5_eV_from_528_eV": {"r²SCAN, whole hole": "0.00 0.00 0.00 0.00 0.00 0.00 0.01 0.06 0.17 0.39 0.65 0.81 0.95 1.07 1.02 0.90 0.85 0.81 0.76 0.75 0.75 0.72 0.63 0.58 0.53 0.45 0.44 0.45 0.48 0.49 0.48 0.46 0.46 0.47 0.44 0.41 0.39 0.39 0.41 0.38 0.36", "r²SCAN, half a hole": "0.00 0.00 0.00 0.00 0.00 0.01 0.03 0.11 0.23 0.38 0.55 0.70 0.88 1.05 1.05 0.96 0.92 0.88 0.90 0.94 0.98 0.91 0.84 0.76 0.62 0.57 0.56 0.59 0.61 0.60 0.57 0.57 0.58 0.58 0.54 0.49 0.48 0.48 0.45 0.42 0.42", "LAK, whole hole": "0.00 0.00 0.00 0.00 0.00 0.00 0.03 0.10 0.25 0.50 0.68 0.75 0.92 1.03 0.96 0.84 0.81 0.76 0.72 0.71 0.72 0.69 0.59 0.54 0.50 0.44 0.42 0.44 0.47 0.48 0.46 0.44 0.45 0.46 0.44 0.41 0.39 0.39 0.40 0.38 0.35"}, "peaks_in_eV_(and_Mb)": {"r²SCAN, whole hole": "534.6 (1.07), 542.4 (0.49)", "r²SCAN, half a hole": "534.7 (1.08), 538.0 (0.98), 542.1 (0.61)", "LAK, whole hole": "534.5 (1.03), 542.5 (0.48)"}, "edge_eV": {"r²SCAN, whole hole": 532.2, "r²SCAN, half a hole": 532.06, "LAK, whole hole": 532.01}, "mean_energy_eV": {"r²SCAN, whole hole": 538.85, "r²SCAN, half a hole": 539.15, "LAK, whole hole": 538.79}}, "change_from_the_perfect_film_eV": {"edge": {"r²SCAN, whole hole": -0.21, "r²SCAN, half a hole": -0.37, "LAK, whole hole": -0.28}, "mean energy": {"r²SCAN, whole hole": 0.01, "r²SCAN, half a hole": -0.02, "LAK, whole hole": 0.0}}, "run_times": ["r²SCAN ground state, with core levels and field gradients, in VASP, 2 runs (149 to 150 atoms): 261 to 395 s each on 16 vCPUs (AMD EPYC).", "r²SCAN single point with a core hole, and its absorption at that density, in VASP, 2 runs (149 to 150 atoms): 1,414 to 1,440 s each on 16 vCPUs (AMD EPYC, Intel Xeon).", "r²SCAN single point with half a core hole, and its absorption at that density, in VASP, 2 runs (149 to 150 atoms): 1,299 to 1,527 s each on 16 vCPUs (AMD EPYC, Intel Xeon).", "LAK single point with a core hole, and its absorption at that density, in VASP, 2 runs (149 to 150 atoms): 908 to 1,527 s each on 16 vCPUs (AMD EPYC).", "LAK ground state, with core levels and field gradients, in VASP, 2 runs (149 to 150 atoms): 449 to 556 s each on 16 vCPUs (Intel Xeon)."]}